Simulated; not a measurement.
{"formula": "V2RhAu", "space_group": "P4/mmm", "property": "plasma frequency and Fermi velocity", "method": {"name": "r²SCAN", "program": "The DFT code and BoltzTraP2 26.3.1", "known_error": "In our tests on 28 metals, its plasma frequencies missed the measured ones by 13% in the median and were mostly too high, most of all in the magnets Fe and FeSn, at 1.7 and 2.6 times the measured."}, "notes": ["BoltzTraP2 interpolated the bands from 565 irreducible k-points. The sums over the Fermi surface are at 300 K, without spin–orbit coupling. The plasma frequency is Drude's, unscreened. All electrons are taken to have one mean free path λ, which isn't calculated. Correlations that make electrons heavier are left out.", "These are the figures of the magnetic order that is given, and can change much with that order.", "The remaining notes are on the crystal's structure and ground state.", "r²SCAN can give a metal moments that are too large, or that the real one lacks, and can choose the wrong order."], "values": {"plasma_frequency_eV": 4.43, "rms_fermi_velocity_1e5_m_per_s": 3.59, "resistivity_times_mean_free_path_1e-16_ohm_m2": 10.1, "lowest_plasma_frequency_eV": 4.13, "highest_plasma_frequency_eV": 4.97, "resistivity_times_mean_free_path_along_best_axis_1e-16_ohm_m2": 9.29, "resistivity_times_mean_free_path_along_worst_axis_1e-16_ohm_m2": 10.5}, "structure": {"cell": {"a": 3.851, "c": 3.897}, "sites": [["V", "2e", 0, 0.5, 0.5], ["Rh", "1a", 0, 0, 0], ["Au", "1c", 0.5, 0.5, 0]], "relaxed_in": "r²SCAN", "starting_structure": "a calculated one from the Alexandria database"}, "ground_state": {"method": "r²SCAN", "program": "dft", "energy_above_hull_meV_per_atom": 78, "magnetic_order": "antiferromagnetic"}, "notes_on_the_results": {"notes": ["The plasma frequency is 4.13 eV in the ab plane and 4.97 along c, with a root mean square of 4.43. On their own k-mesh, these sums have 0.84 states per eV and atom at the Fermi level.", "The resistivity times λ is 10.5 × 10⁻¹⁶ Ω m² in the ab plane and 9.29 along c, with a harmonic mean of 10.1."]}, "run_times": {"this_property": ["r²SCAN single point with band energies, 3 runs (4 atoms, 4,050 k-points, spin-polarised): from 15 s (bands at 221 k-points) to 25 s (bands at 565 k-points) on 16 vCPUs, summing to 57 s.", "BoltzTraP2, band interpolation and Boltzmann transport, 2 runs (4 atoms, 12 bands): 9 s (221 irreducible k-points) and 14 s (565 irreducible k-points) on 4 vCPUs (AMD EPYC).", "Together these used 17 vCPU-minutes."]}}